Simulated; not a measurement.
{"property": "binding of a point defect to a dislocation", "host": "AlAs", "host_structure": "zinc-blende", "dislocation": "perfect 60° dislocation", "burgers_vector": "1/2⟨110⟩, 4.02 Å long", "line": "⟨110⟩", "glide_plane": "{111}", "core": "Al core", "form": "glide set, with a 5/7 ring and a single period (rings as seen along the line)", "defect": "Ga in place of As", "series": ["Substitutes for As, and its vacancy, at the perfect 60° dislocation (Al core) in AlAs, by defect", "Ga in place of As at the dislocations of AlAs, by dislocation"], "definition": "The defect's energy in the perfect crystal less that at its best place found at the core, each over the same cell without it, so that a positive value means attraction. The defect is defined by the atoms added and removed, and may take any shape. The main value has the Fermi level at the middle of each method's own gap, and on each side the charge that HSE06 makes stable there, among those found. The cores' own bands keep their filling.", "cell": "A periodic cell of 576 atoms, 16.1 Å long along the line, has two straight dislocations of opposite sign. Each lies 20 Å from the nearest other, and the cell was strained to cancel its mean stress, except along the line. They were begun undissociated, and the cell is too small for widely split partials. The two cores are chemically unlike, and can carry opposite charges, which shifts each one's electrostatic potential. One dislocation takes the defect.", "method": "Plane-wave PAW DFT in our DFT code, at 0 K, with no vibrations or spin–orbit coupling. Every run has a cutoff of 330 eV (the middle of its fade, and below the program's default for many elements), with our DFT code's larger frozen core for As, and Gaussian smearing of 0.01 eV. r²SCAN relaxed the structures, at its own lattice. The values in HSE06 and a dielectric-dependent r²SCAN hybrid (12.1% exact exchange, which is 1/ε∞ in r²SCAN) are single points on those. Each supercell's energy follows our DFT code's search for lower electronic states, magnetic ones included. The reference is a perfect supercell of 576 atoms with the same length along the line. Forces are under 0.02 eV/Å, at the k-point (¼, ¼, ¼). Charged cells have Kumagai and Oba's correction, with r²SCAN's static permittivity (a mean of 10.3), and the two cells are aligned by the potential at the atoms farthest from the cores. A charge counts only where our own test finds its carriers bound to the defect, and not spread through the cell or along a core. A carrier that only a hybrid's own relaxation would trap is missed.", "search": "At the core the learned potential PET-MAD made 57 relaxations, from unlike sites and from random leaps. At each charge of the main search another learned potential relaxed 37 starts. DFT relaxed 29 structures: the lowest of those and some sites picked for their strain or bonding, and at other charges its own lowest and some with a bond opened. The perfect crystal was searched likewise, with 14 in DFT.", "known_errors": "This kind of calculation missed its small check against measurements. In Si, r²SCAN binds neutral O 44% and neutral B 90% more strongly than measured, and neutral Au 53% more weakly, though measurements average over sites. A weaker check of sites, mostly against images of nitride alloys, passed with 9 of 10: in eight cases in GaN, AlN and diamond (four from one experiment) r²SCAN puts the solute on the observed side of the core, as its size alone would, and in GaN it picks the dislocation that gathers more Al, but not the one that gathers more Mg. Binding energies in other hosts, and the charge levels, are unchecked. In 15 repeats, a cell with 1.8 times the atoms changed r²SCAN's binding by 0.025 eV (3%) on average, and by up to 0.08 eV (20%) for a charged dopant in GaAs. In 5, a longer line changed it by 0.016 eV (1%) on average. In 29 random cases, two searches from different seeds, one twice as wide and neither with exchanges of atoms, gave main values within 0.05 eV in 25. For a vacancy and an interstitial in SiC they differed by 0.6 and 0.7 eV (19 and 66%). In 6 cases the energy at some charge differed by over 0.1 eV, so the other charges and the levels are less sure. On 67 bindings in 14 semiconductors, r²SCAN in VASP differed by 0.024 eV (2%) on average, and at most by 0.18 eV (43%), for Cu in InP. That leaves out five in which VASP ended in another spin state, and those in which it gave no value. In 58 tests of r²SCAN, PBEsol and RPBE on small cells, these settings gave forces within 0.5% of those at 600 eV with the default cores.", "charge": {"at_the_core": 0, "in_the_perfect_crystal": 0}, "binding_energy_eV": {"r²SCAN": 1.73, "HSE06": 1.79, "dielectric-dependent r²SCAN hybrid": 1.72}, "by_charge": {"+2": {"r²SCAN at the core": "changes the other dislocation's bonds, probably by passing carriers to it", "r²SCAN in the perfect crystal": "3 Al at 2.47–2.98 Å, 0.0 μB, and metastable, as freeing carriers to a band gains 0.33 eV"}, "+1": {"r²SCAN at the core": "changes the other dislocation's bonds, probably by passing carriers to it", "r²SCAN in the perfect crystal": "4 Al at 2.61 Å, 3.0 μB"}, "0": {"r²SCAN at the core": "5 Al at 2.40–2.69 Å, 0.0 μB", "r²SCAN in the perfect crystal": "4 Al at 2.51–2.52 Å, 2.0 μB", "binding_eV": {"r²SCAN": 1.73, "HSE06": 1.79}}, "−1": {"r²SCAN at the core": "5 Al at 2.44–2.73 Å, 1.0 μB", "r²SCAN in the perfect crystal": "4 Al at 2.42–2.45 Å, 1.0 μB", "binding_eV": {"r²SCAN": 1.49, "HSE06": 1.48}}, "−2": {"r²SCAN at the core": "5 Al at 2.48–2.65 Å, 0.0 μB", "r²SCAN in the perfect crystal": "4 Al at 2.37–2.38 Å, 0.0 μB", "binding_eV": {"r²SCAN": 1.65, "HSE06": 1.67}}, "−3": {"r²SCAN at the core": "5 Al at 2.48–2.65 Å, 1.0 μB, but not stable while the clean core is neutral, so the core itself may hold these carriers", "r²SCAN in the perfect crystal": "not calculated"}}, "charge_levels": {"about": "Transitions between the charges that count, in eV above the perfect crystal's valence edge, so with no shallow, hydrogen-like ones. HSE06 has only the charges that r²SCAN makes stable, or nearly so, in or near its gap, at the core or in the crystal. The core's are given only within the window in which the clean core stays neutral, as judged by the clean array's bands and by opening or forming a bond to trap two carriers, with like trials of one.", "r²SCAN": {"crystal's_gap": 1.81, "in_the_perfect_crystal": {"+1/0": 0.44, "0/−1": 0.85, "−1/−2": 1.32}, "window": [0.4, 1.21], "at_the_core": {"0/−1": 1.09, "−1/−2": 1.15}, "binding_eV_with_the_Fermi_level_at_the_window's_ends": [1.69, 1.55]}, "HSE06": {"crystal's_gap": 2.09, "in_the_perfect_crystal": {"+1/0": 0.68, "0/−1": 1.05, "−1/−2": 1.51}, "window": [0.43, 1.48], "at_the_core": {"0/−2": 1.34}, "binding_eV_with_the_Fermi_level_at_the_window's_ends": [1.54, 1.64]}}, "by_place": {"about": "r²SCAN's binding at each unlike place that it relaxed, with the charge 0 there and in the perfect crystal.", "columns": ["x from the core's middle (Å)", "y", "the clean site's volume (% over the crystal's)", "nearest atoms", "binding (eV)"], "rows": [[2.8, -0.4, 0.9, "5 Al at 2.40–2.69 Å, with 0 μB, for 2 in the crystal", 1.73], [2.6, -0.4, 0.9, "5 Al at 2.39–2.75 Å, with 0 μB, for 2 in the crystal", 1.21], [-2.1, -0.2, 1.4, "4 Al at 2.51–2.64 Å, with 0 μB, for 2 in the crystal", 1.13], [-0.5, 3.2, -5.9, "4 Al at 2.43–2.51 Å, with 0 μB, for 2 in the crystal", 0.87], [0.2, -3.5, 15.1, "4 Al at 2.53–2.90 Å, with 0 μB, for 2 in the crystal", 0.66], [-9.8, 9.4, 0.0, "4 Al at 2.42–2.63 Å, with 0 μB, for 2 in the crystal", "between the dislocations"]]}, "structures_in_r²SCAN": {"about": "Of the main states. Atoms are given in Å from the guest, with z along the line, and at the core y normal to {111}. The crystal's nearest neighbours are 2.46 Å apart. A Löwdin charge depends on its basis, and suits only a comparison of the two places.", "clean_core": {"period_ang": 4.02, "in_8.03_ang_of_line": {"rings_of_3_4_5_or_7_atoms": {"5": 2, "7": 6}, "atoms_without_their_four_usual_neighbours": {"Al bonded to 1 Al and 2 As": 2, "Al bonded to 1 Al and 3 As": 2}}, "shortest_and_longest_bonds_ang": {"Al–As": [2.38, 2.64], "Al–Al": [2.53, 2.53]}, "least_and_greatest_bond_angle_deg": [92, 141]}, "at_the_core": {"ang_from_the_core's_middle": 2.8, "side": "level with its middle", "clean_site's_Voronoi_volume_percent_over_the_crystal's": 0.9, "clean_site's_neighbours": {"Al": 4}, "electron's_potential_energy_at_the_clean_site_over_the_far_atoms'_eV": -0.14, "nearest_atoms": "5 Al at 2.40–2.69 Å", "ang_off_its_site": 0.39, "host_atoms_that_moved_over_0.3_bonds": 1, "Lowdin_charge_e": -0.58, "moment_added_to_the_cell_muB": 0.0, "atoms": ["Ga 0.00 0.00 0.00", "Al -0.17 1.29 2.02", "Al -0.54 1.24 -2.02", "Al -0.47 -2.39 -0.32", "Al -2.40 1.16 0.08", "Al 2.49 1.00 -0.01", "As 0.80 -3.23 1.68", "As 0.77 -3.22 -2.31", "As 0.02 3.60 -1.89", "As 0.28 0.13 4.05", "As 0.21 0.10 -4.08", "As 3.63 0.06 -2.03", "As 3.72 0.04 1.88", "As 0.01 3.66 2.20", "As -2.92 -3.10 -0.68", "Al -0.34 -2.31 3.66", "Al -2.99 1.44 -2.86", "Al 3.22 -2.40 1.75"]}, "in_the_perfect_crystal": {"nearest_atoms": "4 Al at 2.51–2.52 Å", "ang_off_its_site": 0.01, "host_atoms_that_moved_over_0.3_bonds": 0, "Lowdin_charge_e": -0.41, "moment_added_to_the_cell_muB": 2.0, "guest's_Hirshfeld_moment_muB": 0.62, "relaxation_volume_from_the_cell's_pressure_ang3": 5.6, "atoms": ["Ga 0.00 0.00 0.00", "Al 0.13 -2.51 -0.01", "Al -1.26 0.90 1.98", "Al -1.25 0.90 -1.99", "Al 2.41 0.73 -0.01", "As -2.26 -3.24 -0.01", "As -0.02 0.02 3.96", "As 2.31 3.23 -0.01", "As -0.01 0.02 -3.97", "As -3.54 0.01 2.01", "As -3.53 0.01 -2.02", "As 3.53 -0.02 2.03", "As 1.20 -3.32 2.04", "As -1.18 3.34 2.01", "As 1.20 -3.32 -2.05", "As 3.53 -0.02 -2.05", "As -1.18 3.35 -2.02"]}}, "run_times": ["r²SCAN relaxation of the host alone in the dipole's cell, with a search for lower electronic states, in our DFT code (576 atoms): 31 s on one H100.", "a search of a defect's sites and shapes, with the learned potential PET-MAD, 2 runs (576 atoms): 160 to 386 s each on 16 vCPUs (AMD EPYC 9755, Intel Xeon).", "r²SCAN relaxation of the defect in the dipole's cell, with a search for lower electronic states, in our DFT code, 29 runs (576 atoms): 33 to 315 s each on one H100.", "relaxations with a learned potential, and not DFT, 11 runs (576 atoms): 3 to 9 s each on one shared H100.", "r²SCAN relaxation of the host after the guest has left, in the dipole's cell, with a search for lower electronic states, in our DFT code, 8 runs (576 atoms): 32 to 49 s each on one H100.", "HSE06 single point of the defect in the dipole's cell, with a search for lower electronic states, in our DFT code, 4 runs (576 atoms): 51 to 55 s each on one H100.", "HSE06 single point of the host alone in the dipole's cell, with a search for lower electronic states, in our DFT code (576 atoms): 49 s on one H100.", "r²SCAN relaxation of carriers that the clean core traps, in the dipole's cell, with a search for lower electronic states, in our DFT code, 6 runs (576 atoms): 59 to 169 s each on one H100.", "HSE06 single point of carriers that the clean core traps, in the dipole's cell, with a search for lower electronic states, in our DFT code, 3 runs (576 atoms): 52 to 53 s each on one H100.", "dielectric-dependent r²SCAN hybrid single point of the defect in the dipole's cell, with a search for lower electronic states, in our DFT code (576 atoms): 70 s on one H100.", "dielectric-dependent r²SCAN hybrid single point of the host alone in the dipole's cell, with a search for lower electronic states, in our DFT code (576 atoms): 70 s on one H100.", "r²SCAN relaxation of the host alone in the perfect supercell, with a search for lower electronic states, in our DFT code (576 atoms): 24 s on one H100.", "r²SCAN relaxation of the defect in the perfect supercell, with a search for lower electronic states, in our DFT code, 14 runs (576 atoms): 33 to 283 s each on one H100.", "HSE06 single point of the defect in the perfect supercell, with a search for lower electronic states, in our DFT code, 4 runs (576 atoms): 50 to 66 s each on one H100.", "HSE06 single point of the host alone in the perfect supercell, with a search for lower electronic states, in our DFT code (576 atoms): 50 s on one H100.", "dielectric-dependent r²SCAN hybrid single point of the defect in the perfect supercell, with a search for lower electronic states, in our DFT code (576 atoms): 78 s on one H100.", "dielectric-dependent r²SCAN hybrid single point of the host alone in the perfect supercell, with a search for lower electronic states, in our DFT code (576 atoms): 72 s on one H100."]}